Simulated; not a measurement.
{"formula": "Mn2FeAl", "space_group": "Pmmm", "property": "magnetic ground state among collinear orders", "method": {"name": "r²SCAN", "program": "dft", "known_error": "On metals of V to Ni other than oxides and halides in our tests, it told rightly whether a magnet has a net moment or is an antiferromagnet in 82 of 96, made strong magnets' net moments 14% too large on average, and gave moments to 13 of 22 that have no magnetic order. Its competing phases and elements may have used one too. Put on one zero, their energies agreed within 0.13 meV per atom in nine of ten, but about one magnetic run in fifty ended in another state."}, "notes": ["The moments are spins alone, and a site's is that within a sphere whose radius is about 0.4 of its atom's shortest bond.", "A label such as Mn1 counts that element's sites, in the structure's order.", "r²SCAN puts the magnetic metals Cr, Fe and Co too low in energy beside many of their compounds, so one that has been made can seem unstable, most of all where that element is among its competing phases.", "Plain r²SCAN's moments in the antiferromagnetic metals that we tested were about right where the measured ones are large, but 1 to 2 μB too high where those are about 2 μB or less. Plain r²SCAN also gives moments, small or large, to many metals that have no magnetic order.", "r²SCAN's large moments on Mn made several metals' volumes over 5% too large in our tests."], "caution": "Some of these results are doubtful; see the notes after them.", "values": {"magnetic_order": "antiferromagnetic", "kind_of_order_is_decided_in_this_method": true, "net_moment_μB_per_formula_unit": 0.0, "site_moments_μB": {"Mn1": [3.33, -3.33], "Mn2": [3.38, -3.38], "Fe": [2.63, -2.63], "Al": [0.07, -0.07]}, "list_of_orders": [{"order": "the ground state's order (spins opposed in 1/4 of the Fe–Mn pairs at 2.65 Å, half of the Mn–Mn pairs at 2.70 Å and none at 3.67 Å)", "energy_meV_per_magnetic_atom": -12.8}, {"order": "parallel spins", "energy_meV_per_magnetic_atom": 0}, {"order": "spins opposed in half of the Fe–Mn pairs at 2.65 Å, none of the Mn–Mn pairs at 2.70 Å and all at 3.67 Å", "energy_meV_per_magnetic_atom": 43}, {"order": "Fe opposed to Mn (spins opposed in all of the Fe–Mn pairs at 2.65 Å, none of the Mn–Mn pairs at 2.70 Å and none at 3.67 Å) (1.7 μB on Fe)", "energy_meV_per_magnetic_atom": 175}]}, "structure": {"cell": {"a": 3.786, "b": 3.852, "c": 3.643}, "sites": [["Mn", "1a", 0, 0, 0], ["Mn", "1f", 0.5, 0.5, 0], ["Fe", "1d", 0.5, 0, 0.5], ["Al", "1g", 0, 0.5, 0.5]], "relaxed_in": "r²SCAN", "starting_structure": "a calculated one from the Alexandria database"}, "ground_state": {"method": "r²SCAN", "program": "dft", "energy_above_hull_meV_per_atom": 29}, "notes_on_the_results": {"notes": ["By their coarse meshes of k-points, the list's energies can be several meV off.", "The crystal's relaxation moved far from the starting structure.", "The crystal's structure is within 0.1 Å of space group P4/mmm.", "Spins are parallel out to 2.63 Å, and opposed in half of the Fe–Mn2 pairs at 2.65 Å and in half of the Mn1–Mn2 pairs at 2.70 Å. The spins form (010) layers 1.9 Å apart, two up and two down.", "This is the lowest state found from 14 collinear starts. The list's distances and energies, per Mn or Fe atom, are from rougher runs with fewer k-points, on the structure relaxed from parallel spins. With the two compared states relaxed and with the full k-points, this state lies 27 meV per Mn or Fe atom below parallel spins. The list leaves out further states, from +58 up.", "In its magnetic order, a distortion shifts atoms by up to 0.07 Å, which is averaged out in the structure that is given."]}}